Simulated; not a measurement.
{"formula": "Pt2Ga3", "space_group": "P-3m1", "property": "phonon spectrum", "method": {"name": "harmonic phonons by finite displacements in r²SCAN", "program": "The DFT code for the forces and phonopy 4.13 for the interpolation, with our own scripts for the force constants and sums", "known_error": "In our tests on crystals that r²SCAN makes metals without moments, the entropy at 298 K was typically 2% from the measured one and at worst 13% too low (13 crystals), the highest optical frequency at Γ, without any longitudinal shift, typically 4% and at worst 14% (14), and the zone's boundary wasn't tested."}, "notes": ["The force constants are from frozen waves at 13 distinct wavevectors, on a superlattice that is at least 16 Å across.", "The electrons are smeared by 0.15 eV, which weakens any anomaly that comes from the Fermi surface.", "The sums over the modes are given whether or not the crystal survives to each temperature, and leave out anharmonicity, thermal expansion and the electrons' part.", "The k-points can move a metal's low modes far: in our tests a denser mesh raised one by half in one metal, and made a large imaginary one real in another.", "An instability that the Fermi surface causes between the calculated wavevectors could be missed, as could a weak one to a uniform strain.", "The Debye temperature is that of a Debye spectrum with the same mean frequency, and can lie far from the usual one, which rests on the sound waves.", "The dispersion's lines are in the reciprocal axes of the conventional cell, and run from Γ up to the wave that doubles the primitive cell. A point with * is interpolated, which is least sure for the lowest branches, and can make a real mode imaginary.", "The values leave out spin–orbit coupling."], "values": {"has_imaginary_modes": false, "highest_frequency_cm-1": 239, "optical_frequencies_at_gamma_cm-1": [79, 79, 99, 113, 116, 116, 156, 156, 203, 203, 209, 219], "frequencies_at_zone_boundary_cm-1": {"A": [44, 44, 71, 71, 99, 100, 104, 124, 124, 153, 153, 202, 202, 216, 219], "M": [58, 72, 74, 79, 90, 96, 110, 110, 129, 150, 153, 209, 212, 217, 229], "L": [58, 63, 74, 76, 77, 103, 110, 127, 127, 157, 158, 195, 210, 220, 239]}, "dispersion_cm-1": {"(ζ, 0, 0)": {"ζ = 0": [0, 0, 0, 79, 79, 99, 113, 116, 116, 156, 156, 203, 203, 209, 219], "ζ = 1/8*": [20, 23, 42, 78, 78, 100, 112, 115, 120, 154, 155, 204, 205, 210, 222], "ζ = 1/4": [38, 46, 73, 77, 80, 100, 109, 113, 126, 152, 153, 207, 208, 213, 226], "ζ = 3/8*": [52, 64, 74, 80, 91, 99, 104, 111, 129, 151, 152, 209, 211, 216, 228], "ζ = 1/2": [58, 72, 74, 79, 90, 96, 110, 110, 129, 150, 153, 209, 212, 217, 229]}, "(ζ, ζ, 0)": {"ζ = 0": [0, 0, 0, 79, 79, 99, 113, 116, 116, 156, 156, 203, 203, 209, 219], "ζ = 1/6*": [46, 53, 72, 78, 86, 98, 107, 117, 124, 145, 158, 208, 208, 215, 227], "ζ = 1/4": [66, 71, 74, 77, 93, 94, 103, 121, 125, 136, 165, 210, 211, 220, 227], "ζ = 1/3*": [70, 80, 80, 83, 86, 86, 105, 124, 128, 128, 168, 211, 211, 223, 223], "ζ = 1/2": [58, 72, 74, 79, 90, 96, 110, 110, 129, 150, 153, 209, 212, 217, 229]}, "(0, 0, ζ)": {"ζ = 0": [0, 0, 0, 79, 79, 99, 113, 116, 116, 156, 156, 203, 203, 209, 219], "ζ = 1/8*": [16, 16, 34, 77, 77, 101, 114, 118, 118, 156, 156, 203, 203, 210, 219], "ζ = 1/4": [30, 30, 62, 74, 74, 103, 115, 120, 120, 155, 155, 203, 203, 213, 218], "ζ = 3/8*": [40, 40, 72, 72, 84, 104, 111, 123, 123, 154, 154, 202, 202, 216, 218], "ζ = 1/2": [44, 44, 71, 71, 99, 100, 104, 124, 124, 153, 153, 202, 202, 216, 219]}}, "density_of_states": {"bin_width_cm-1": 20, "percent_of_modes": [0, 1, 8, 16, 10, 15, 10, 9, 3, 3, 14, 10]}, "mean_frequency_cm-1": 131, "mean_frequency_by_element_cm-1": {"Pt": 95, "Ga": 155}, "debye_temperature_of_the_mean_frequency_K": 252, "widest_gap_cm-1": 26, "branch_groups": [{"branches": 11, "range_cm-1": [0, 169], "kinetic_energy_percent": {"Pt": 50, "Ga": 50}}, {"branches": 4, "range_cm-1": [195, 239], "kinetic_energy_percent": {"Ga": 88, "Pt": 12}}], "zero_point_energy_meV_per_atom": 24.4, "vibrational_free_energy_meV_per_atom": {"50 K": 23, "100 K": 18, "200 K": -7, "298 K": -42, "600 K": -196, "1000 K": -460}, "vibrational_entropy_J_per_K_mol_atoms": {"50 K": 5.7, "100 K": 15.7, "200 K": 30.3, "298 K": 39.6, "600 K": 56.7, "1000 K": 69.4}, "isochoric_heat_capacity_J_per_K_mol_atoms": {"50 K": 10.3, "100 K": 18.4, "200 K": 22.9, "298 K": 24.0, "600 K": 24.7, "1000 K": 24.9}, "isochoric_specific_heat_at_298_K_J_per_g_K": 0.2, "mean_on_site_force_constant_N_per_m": {"Pt": 125, "Ga": 112}, "rms_displacement_along_one_axis_at_298_K_Å": {"Pt": 0.085, "Ga": 0.092}, "rms_displacement_along_one_axis_at_0_K_Å": {"Pt": 0.033, "Ga": 0.043}, "rms_displacement_by_axis_at_298_K_Å": {"Pt": {"c": 0.082, "perpendicular to c": 0.087}, "Ga": {"c": 0.096, "perpendicular to c": 0.09}}}, "structure": {"cell": {"a": 4.243, "c": 5.246}, "sites": [["Pt", "2d", "1/3", "2/3", 0.1654], ["Ga", "1a", 0, 0, 0], ["Ga", "2d", "1/3", "2/3", 0.6431]], "relaxed_in": "r²SCAN", "starting_structure": "a measured one from the Crystallography Open Database"}, "ground_state": {"method": "r²SCAN", "program": "dft", "energy_above_hull_meV_per_atom": 20, "magnetic_order": "none"}, "notes_on_the_results": {"notes": ["The zone's boundary is listed only where a wave doubles the cell. The softest mode there has 80% of its kinetic energy on Pt and 20% on Ga, and moves the atoms mostly perpendicular to c. Pt moves furthest."]}, "run_times": {"this_property": ["r²SCAN single point (5 atoms, 1,152 k-points): 13 s on 4 vCPUs (Intel Xeon).", "r²SCAN single point, 65 runs: from 17 s (5 atoms, 1,152 k-points) to 3.9 min (20 atoms, 288 k-points) on 16 vCPUs, summing to 1.9 h.", "phonopy, phonon spectrum and thermal properties from given force constants (5 atoms): 2 s on 4 vCPUs (AMD EPYC).", "phonopy, phonon density of states from given force constants (5 atoms): 2 s on 4 vCPUs (AMD EPYC).", "phonopy, phonon dispersion from given force constants (5 atoms): 2 s on 4 vCPUs (AMD EPYC).", "Together these used 30 vCPU-hours."]}}